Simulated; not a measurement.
{"formula": "In7AlP8", "space_group": "F-43m", "property": "Seebeck coefficient against doping and temperature", "of": {"carriers": "holes"}, "method": {"name": "Boltzmann equation at a constant relaxation time, on HSE06's bands with spin–orbit coupling, as our own script fitted them to its levels and r²SCAN's", "program": "The DFT code and BoltzTraP2 26.3.1"}, "notes": ["BoltzTraP2 interpolated the bands from 77 k-points that symmetry leaves distinct, and misses further points near the edges by about 1 meV.", "Each mass is that of one parabolic band with as many holes and the same conductivity or Seebeck coefficient.", "While one sign of carrier conducts, the coefficient depends on how the relaxation time changes with energy, and not on its length. The second set of values has scattering in proportion to the density of states, which in doped crystals missed measurements by more, nearly always falling short, and sometimes had the wrong sign.", "Doping only moves the Fermi level in the static crystal's bands, which is crude at 10²¹ per cm³. Phonon drag and polarons are left out, and whether the crystal can be so doped or so heated isn't calculated.", "The remaining notes are on the crystal's structure and ground state.", "The gap in r²SCAN+rVV10 is typically 20 to 30% too narrow, by our tests."], "caution": "Some of these results are doubtful; see the notes after them.", "values": {"net_doping_per_cm3": [1e+18, 1e+19, 1e+20, 1e+21], "seebeck_coefficient_microvolt_per_K": {"300 K": [522, 328, 158, 48], "600 K": [632, 435, 245, 89], "900 K": [688, 490, 296, 119]}, "seebeck_coefficient_with_scattering_by_density_of_states_microvolt_per_K": {"300 K": [443, 252, 102, 27], "600 K": [560, 363, 183, 56], "900 K": [623, 426, 236, 80]}, "conductivity_over_relaxation_time_1e18_per_ohm_m_s": {"300 K": [0.048, 0.48, 4.8, 49], "600 K": [0.048, 0.48, 4.9, 49], "900 K": [0.048, 0.48, 4.8, 47]}, "undoped_seebeck_coefficient_microvolt_per_K": {"900 K": -546}, "undoped_seebeck_coefficient_with_scattering_by_density_of_states_microvolt_per_K": {"900 K": -930}, "undoped_conductivity_over_relaxation_time_1e18_per_ohm_m_s": {"900 K": 0.00013}, "undoped_carriers_of_each_sign_per_cm3": {"900 K": 560000000000000.0}, "fermi_level_below_the_valence_band_top_eV": {"300 K": [-0.08, -0.02, 0.06, 0.26], "600 K": [-0.23, -0.11, 0.02, 0.25], "900 K": [-0.41, -0.23, -0.04, 0.23]}, "conductivity_mass_in_electron_masses": {"300 K": [0.59, 0.59, 0.59, 0.57], "600 K": [0.58, 0.58, 0.58, 0.58], "900 K": [0.59, 0.59, 0.59, 0.6]}, "seebeck_mass_in_electron_masses": {"300 K": [1.3, 1.3, 1.4, 1.6], "600 K": [1.5, 1.5, 1.5, 1.6], "900 K": [1.5, 1.5, 1.5, 1.5]}, "highest_power_factor_over_relaxation_time_1e10_W_per_m_K2_s": {"300 K": 14, "600 K": 42, "900 K": 69}, "doping_at_that_power_factor_per_cm3": {"300 K": 3e+20, "600 K": 5e+20, "900 K": 7e+20}, "seebeck_coefficient_at_that_power_factor_microvolt_per_K": {"300 K": 93, "600 K": 125, "900 K": 149}, "with_a_coefficient_of_at_least_100_microvolt_per_K": {"highest_power_factor_over_relaxation_time_1e10_W_per_m_K2_s": {"300 K": 14}, "doping_at_that_power_factor_per_cm3": {"300 K": 3e+20}, "seebeck_coefficient_at_that_power_factor_microvolt_per_K": {"300 K": 100}}, "gap_of_these_bands_eV": 1.71}, "structure": {"cell": {"a": 11.663}, "sites": [["In", "4a", 0, 0, 0], ["In", "24g", 0.0006, 0.25, 0.25], ["Al", "4b", 0.5, 0.5, 0.5], ["P", "16e", 0.3806, 0.3806, 0.3806], ["P", "16e", 0.875, 0.875, 0.875]], "relaxed_in": "r²SCAN+rVV10", "starting_structure": "an ordered model of a disordered alloy, made by putting other elements into a structure from the Materials Project or the Crystallography Open Database and relaxing it with the learned potential PET-OMat"}, "ground_state": {"method": "r²SCAN+rVV10", "program": "dft", "energy_above_hull_meV_per_atom": 9, "magnetic_order": "none"}, "notes_on_the_results": {"notes": ["The bands are r²SCAN's, corrected by a fit to HSE06's own levels at 33 k-points. Near the edges the fit misses a point that is left out of it by about 2 meV, on average.", "The bands have a gap of 1.71 eV, against a gap of 1.35 eV in r²SCAN with spin–orbit coupling.", "Within 0.3 eV of their top, the valence bands have maxima at Γ (one valley, shared by 2 bands) and at Γ (one valley, 0.11 eV lower).", "The undoped values hang on the gap, and the coefficient above all on the assumption that electrons and holes have the same relaxation time. At 900 K they hold only for a perfect crystal, since a real one's defects can outnumber so few carriers. At 900 K the coefficient can be tens of μV/K off, since the sums count no state over 18 kT from the Fermi level. At 300 and 600 K the gap is too wide for the sums to give them.", "The highest power factor is sought among the dopings of 10¹⁷ to 10²¹ per cm³ that give the coefficient the carriers' own sign, and leave the Fermi level within 0.5 eV of the gap. At 300 K its coefficient is under 100 μV/K in size, so the carriers' own conduction of heat would leave a poor thermoelectric."], "on_the_method": {"known_error": "In our only tests with gaps over 1 eV in r²SCAN, on three oxides and TiCoSb, whose gaps reach 2.2 eV, it fell short of all 14 measured coefficients, typically by a third."}}, "run_times": {"this_property": ["r²SCAN single point, 2 runs (16 atoms): 6 s (3×3×3 k-mesh) and 10 s (5×5×5 k-mesh) on 4 vCPUs (AMD EPYC).", "r²SCAN single point with band energies, 2 runs (16 atoms, 3×3×3 k-mesh): 11 s (bands at 2 k-points) and 14 s (bands at 22 k-points) on 4 vCPUs (AMD EPYC).", "r²SCAN+SOC single point with band energies, 5 runs (16 atoms, 3×3×3 k-mesh): from 10 s (bands at 3 k-points) to 49 s (bands at 38 k-points) on 16 vCPUs (AMD EPYC), summing to 2.2 min.", "Gaussian-process model of a hybrid's correction to the bands, 3 runs: 1 to 2 s each on 4 vCPUs (AMD EPYC), summing to 5 s.", "HSE06+SOC single point with band energies, 2 runs (16 atoms, 2×2×2 k-mesh, light settings): 5.3 min (bands at 12 k-points) and 7.6 min (bands at 18 k-points) on 16 vCPUs (AMD EPYC).", "BoltzTraP2, band interpolation and Boltzmann transport (16 atoms, 36 bands, 77 irreducible k-points): 9 s on 4 vCPUs (AMD EPYC).", "BoltzTraP2, band interpolation and search for valleys (16 atoms, 36 bands, 77 irreducible k-points): 5 s on 4 vCPUs (AMD EPYC).", "Together these used 4.1 vCPU-hours."]}}